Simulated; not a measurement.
{"formula": "Li4PbNiO6", "space_group": "C2", "property": "relaxed structure and formation energy", "method": {"name": "r²SCAN+U (U = 2.4 eV on Ni)", "program": "our DFT code", "known_error": "On oxides and halides with a U in our tests, it missed measured formation enthalpies by 0.03 eV per atom and volumes by 1% on average. Its competing phases and elements may have used any of our builds. Put on one zero, their energies agreed within 0.13 meV per atom in nine of ten, but about one magnetic run in fifty ended in another state."}, "notes": ["A learned potential took the relaxation's first steps, and DFT finished it. No distortion of lower symmetry was looked for, except any that an order of spins or orbitals brings, so the crystal may be unstable against one.", "The values with spin–orbit coupling rest on a further run, with no atom moved. All the others leave it out. In our tests on six compounds, our DFT code and VASP differed by 0.01 eV per atom on average in the coupling's effect on the formation energy.", "The hull is built from a list of measured and predicted phases of these elements, in the same method. Most of those were relaxed by a learned potential and then loosely by DFT, which in a few left the potential's cell as it was.", "The energies of the metals with a U, and of O₂, F₂ and Cl₂, each have a shift that is fitted to measured formation enthalpies.", "A label such as Li1 counts that element's sites, in the structure's order.", "The formation energy is relative to bcc Li, fcc Pb, Ni's fitted energy and O₂'s fitted energy.", "Our list of phases has no other structure of this formula, so none was compared.", "In a compound of low-spin Fe, Co or Ni without moments, the gap in r²SCAN+U can be too wide as well as too narrow."], "values": {"formation_energy_eV_per_atom": -1.605, "energy_above_hull_meV_per_atom": 26, "band_gap_eV": 1.79, "gap_is_direct": false, "least_direct_gap_eV": 2.1, "density_g_per_cm3": 5.67, "volume_Å3_per_atom": 9.51, "magnetic_order": "none", "formation_energy_with_spin_orbit_eV_per_atom": -1.586, "band_gap_with_spin_orbit_eV": 1.78, "least_direct_gap_with_spin_orbit_eV": 2.07, "dimensions_of_bonding": 3, "is_polar": true, "nearest_neighbours_Å": {"Ni–O": 1.88, "Li–O": 1.94, "Pb–O": 2.16}, "neighbours": {"Li1": "6 O (2 at 1.94, 2 at 2.02 and 2 at 2.64 Å) and 1 Li at 2.54 Å [LiO₆ octahedron, uneven bonds, angles 78 to 103°]", "Li2": "6 O (2 at 2.01, 2 at 2.02 and 2 at 2.52 Å) [LiO₆ octahedron, uneven bonds, angles 82 to 98°]", "Li3 and Li4": "6 O at 2.03 to 2.26 Å [LiO₆ octahedron, uneven bonds, angles 75 to 109°]", "Pb": "6 O (4 at 2.16 and 2 at 2.17 Å) [PbO₆ octahedron, angles 77 to 97°]", "Ni": "6 O (2 at 1.88, 2 at 1.89 and 2 at 1.91 Å) [NiO₆ octahedron]", "O1 and O3": "1 Ni at 1.89 to 1.91 Å, 4 Li (3 at 2.01 to 2.23 and 1 at 2.52 to 2.64 Å) and 1 Pb at 2.16 Å", "O2": "1 Ni at 1.88 Å, 4 Li at 1.94 to 2.26 Å and 1 Pb at 2.17 Å"}, "shortest_distances_of_other_pairs_Å": {"Li–Ni": 2.81, "Li–Pb": 3.0, "Pb–Ni": 3.02}, "lowest_mixture_of_other_formulas": [{"formula": "Li2NiO3", "space_group": "C2/m", "share_of_atoms": 0.5, "formation_energy_eV_per_atom": -1.604, "structure_is_from": "the Materials Project"}, {"formula": "Li2PbO3", "space_group": "C2/c", "share_of_atoms": 0.5, "formation_energy_eV_per_atom": -1.657, "structure_is_from": "the Materials Project"}], "energy_above_that_mixture_meV_per_atom": 26}, "structure": {"cell": {"a": 5.163, "b": 9.159, "c": 5.076, "beta": 107.96}, "sites": [["Li", "2a", 0, 0, 0], ["Li", "2a", 0, 0.2773, 0], ["Li", "2a", 0, 0.6135, 0], ["Li", "2b", 0, 0.4675, 0.5], ["Pb", "2b", 0, 0.8016, 0.5], ["Ni", "2b", 0, 0.1314, 0.5], ["O", "4c", 0.2162, 0.276, 0.7323], ["O", "4c", 0.2292, 0.1318, 0.274], ["O", "4c", 0.2185, 0.9855, 0.7326]], "relaxed_in": "r²SCAN+U (U = 2.4 eV on Ni)", "before_relaxation": {"source": "a calculated one from the Open Quantum Materials Database", "space_group": "C2", "cell": {"a": 5.185, "b": 9.06, "c": 5.124, "beta": 109.01}, "sites": [["Li", "2a", 0, 0, 0], ["Li", "2a", 0, 0.2917, 0], ["Li", "2a", 0, 0.6267, 0], ["Li", "2b", 0, 0.473, 0.5], ["Pb", "2b", 0, 0.8081, 0.5], ["Ni", "2b", 0, 0.1391, 0.5], ["O", "4c", 0.219, 0.2854, 0.7361], ["O", "4c", 0.2244, 0.1373, 0.2751], ["O", "4c", 0.2242, 0.993, 0.737]]}}, "notes_on_the_results": {"notes": ["Through their 6 O, Li1 to Li3 each share edges with 8 Li, 2 Pb and 2 Ni, and corners with 2 Li (Li–O–Li 169 to 172°), 2 Pb and 2 Ni. Through its 6 O, Li4 shares edges with 6 Li, 3 Pb and 3 Ni, and corners with 6 Li (Li–O–Li 169 to 172°). Through its 6 O, Pb shares edges with 9 Li and 3 Ni, and corners with 6 Li. Through its 6 O, Ni shares edges with 9 Li and 3 Pb, and corners with 6 Li.", "No moments survive from a start with parallel spins.", "Occupations of the d shells' natural orbitals, out of 1 for each spin, with U = 2.4 eV on Ni: Ni, 1.00 × 3, 0.53 × 2 in both spins.", "The band gap is indirect, from a point near k = (0.47, 0, −0.59) to the zone-boundary point k = (0, 1, 0.5). The least direct gap lies at a point near k = (0.4, 0.03, −0.45). Here k is in the reciprocal axes of the conventional cell."]}, "run_times": {"relaxation_and_ground_state": ["The learned potential PET-OMat, first guess at the structure, which DFT may not use (12 atoms): 13 s on 4 vCPUs (AMD EPYC).", "Our DFT code, r²SCAN+U single point, 4 runs (12 atoms): from 14 s (60 k-points) to 35 s (80 k-points, spin-polarised) on 4 vCPUs (Intel Xeon), summing to 1.8 min.", "Our DFT code, r²SCAN+U relaxation (12 atoms, 100 k-points, 6 steps): 24 s on 4 vCPUs (Intel Xeon).", "Our DFT code, r²SCAN+U single point with band energies, 2 runs (12 atoms, 320 k-points): 15 s (bands at 53 k-points) and 32 s (bands at 151 k-points) on 16 vCPUs (Intel Xeon).", "Our DFT code, r²SCAN+U single point with band energies (12 atoms, 320 k-points, bands at 17 k-points): 38 s on 4 vCPUs (Intel Xeon).", "Our DFT code, r²SCAN+U+SOC single point with band energies (12 atoms, 60 k-points, bands at 13 k-points): 14 s on 16 vCPUs (Intel Xeon).", "Together these used 29 vCPU-minutes."]}}